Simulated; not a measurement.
{"formula": "Fe6OF11", "space_group": "Amm2", "property": "spontaneous polarisation and its reversal", "method": {"name": "r²SCAN+U (U = 2.5 eV on Fe), with a search for a non-polar structure from which the Berry phase could be followed, at 0 K", "program": "The DFT code, with our own scripts for that search", "known_error": "The search can miss a real ferroelectric, as in our tests it did NaNO₂, which reverses by turning its groups."}, "notes": ["The remaining notes are on the crystal's structure and ground state.", "In our tests on five chlorides and bromides, the gap in r²SCAN with a U was up to 1.5 eV too narrow. We have tested no fluoride, whose gap may be several eV too narrow.", "r²SCAN+U can choose the wrong magnetic order, or give one to a crystal that really has none."], "values": {"spontaneous_polarisation_μC_per_cm2": null, "switching_barrier_upper_bound_meV_per_atom": null, "polar_well_depth_upper_bound_meV_per_atom": null, "ideal_switching_field_upper_bound_MV_per_cm": null}, "structure": {"cell": {"a": 3.219, "b": 20.153, "c": 6.649}, "sites": [["Fe", "2a", 0, 0, 0], ["Fe", "2b", 0.5, 0, 0.4579], ["Fe", "4d", 0, 0.1659, 0.4931], ["Fe", "4e", 0.5, 0.1668, 0.9916], ["O", "2a", 0, 0, 0.2966], ["F", "2a", 0, 0, 0.6835], ["F", "4d", 0, 0.1657, 0.1951], ["F", "4d", 0, 0.1688, 0.7903], ["F", "4e", 0.5, 0.0681, 0.9803], ["F", "4e", 0.5, 0.0973, 0.5005], ["F", "4e", 0.5, 0.2336, 0.4924]], "relaxed_in": "r²SCAN+U (U = 2.5 eV on Fe)", "starting_structure": "a calculated one from the Materials Project"}, "ground_state": {"method": "r²SCAN+U", "program": "dft", "energy_above_hull_meV_per_atom": 16, "magnetic_order": "ferrimagnetic"}, "notes_on_the_results": {"notes": ["No polarisation is given. It would be the change from a non-polar structure that lies halfway between the crystal and a copy with its whole polarisation reversed. No such structure was found in the crystal's own cell that the atoms could reach by moving directly, without colliding. A non-polar structure that leads to no such copy may still lie nearby. Each atom is taken straight to a nearby place of its kind in the reversed copy, so routes on which a group turns far, and most on which layers slide, aren't tried. Nor are those in which spins turn over, or electrons hop between atoms."]}}